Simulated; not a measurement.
{"formula": "RbCoNpSe3", "space_group": "P2_1/m", "property": "Mössbauer parameters", "of": {"nucleus": "237Np"}, "method": {"name": "r²SCAN+rVV10", "program": "dft", "known_error": "In our tests its isomer shifts missed 6 measured ones by 6 mm/s on average, of a range of 92."}, "notes": ["The parameters are for atoms at rest. They are calculated with harder PAW data than usual. Velocities are for the γ ray of 59.54 keV. The coupling is eQVzz, for the ground level's tabulated quadrupole moment Q of +3886 mb (Stone, IAEA, INDC(NDS)-0833, 2021).", "The isomer shift is against NpAl₂, from the density at the nucleus by a straight line that is fitted to the measured shifts of 6 sites. So few sites, of which only one is in a metal, make the known error itself unsure. The one of Np(VI) was missed by 16 mm/s when it was left out of the fit. We haven't compared this nucleus's calculated couplings with measured ones.", "Spin–orbit coupling is left out, which can move the gradients at and beside Np. In our tests it moved some heavy elements' by next to nothing, and Bi's in Bi₂Se₃ by over half.", "The gradients are those of the magnetic state, whose order, uneven filling of the orbitals or slight distortion can give a site a gradient or an asymmetry that the structure's symmetry forbids.", "A range runs over a site's atoms, which the magnetic state makes differ.", "The remaining notes are on the crystal's structure and ground state.", "A partly filled 5f shell has several states in r²SCAN, and a calculation can end in one that is up to 0.1 eV per atom above the lowest, with another gap and another ranking of the magnetic orders.", "The ground state's moments on neptunium are the spins alone, without the orbital moments that spin–orbit coupling brings. The real moments on neptunium, and their order, may be quite different, or they may vanish.", "r²SCAN puts the filled 5f levels of neptunium too high and the empty ones too low, which can close a gap, and then makes its magnetic order unreliable.", "Without a U, r²SCAN+rVV10 can turn an insulating sulfide or selenide with moments into a metal, as r²SCAN did GaV₄S₈ in our tests, though most such metals had no gap in HSE06 either.", "r²SCAN+rVV10 can give a metal moments that are too large, or that the real one lacks, and can choose the wrong order.", "r²SCAN puts the magnetic metals Cr, Fe and Co too low in energy beside many of their compounds, so this crystal's energy above the hull may be too high."], "caution": "The crystal's structure or ground state is in some doubt; see the notes after the results.", "structure": {"cell": {"a": 9.317, "b": 4.127, "c": 9.597, "beta": 109.35}, "sites": [["Rb", "2e", 0.2041, 0.25, 0.2352], ["Co", "2e", 0.0834, 0.25, 0.582], ["Np", "2e", 0.6805, 0.25, 0.1584], ["Se", "2e", 0.1129, 0.25, 0.8495], ["Se", "2e", 0.5349, 0.25, 0.8399], ["Se", "2e", 0.8032, 0.25, 0.4745]], "relaxed_in": "r²SCAN+rVV10", "starting_structure": "a calculated one from the Alexandria database"}, "values": {"sites": {"Np": {"isomer_shift_mm_per_s": {"from": 4, "to": 16}, "quadrupole_coupling_mm_per_s": null}}}, "ground_state": {"method": "r²SCAN+rVV10", "program": "dft", "energy_above_hull_meV_per_atom": 31, "magnetic_order": "ferrimagnetic", "kind_of_order_is_decided_in_this_method": false}, "notes_on_the_results": {"notes": ["At Np the calculation gives a quadrupole coupling eQVzz of +14.02 to +17.51 mm/s, from Vzz = +7.17 to +8.95 and η = 0.27 to 0.35, with Vzz in 10²¹ V/m².", "No quadrupole coupling is given as a value, since the f shell may be partly filled, and this calculation can't be relied on for which of its orbitals are filled.", "No hyperfine field is given, since at Np it usually comes mostly from the 5f electrons' orbital moment, which needs spin–orbit coupling.", "The remaining notes are on the crystal's structure and ground state.", "In its magnetic order, a distortion shifts atoms by up to 0.09 Å, which is averaged out in the structure that is given.", "Spin–orbit coupling takes the ground state's density of states at the Fermi level from 0.16 to 0.07 per eV per atom."]}, "run_times": {"this_property": ["r²SCAN+rVV10 single point with electric field gradients, 2 runs (24 atoms, spin-polarised, 800 eV cutoff): 10 min (144 k-points) and 35 min (288 k-points) on 32 vCPUs (AMD EPYC)."]}}